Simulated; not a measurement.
{"material": "amorphous Ta₂O₅", "defect": "F in place of O", "method": "These results are calculated by density functional theory, in the hybrid HSE06 unless a key names another functional. The film is modelled by 6 periodic cells, with no surface, which were chosen from 8 for a low energy and a wide gap. First the learned potential PET-MAD-S 1.6 quenched them from the melt at about 70 K/ps, with springs to keep hot anions from pairing. r²SCAN then aged each by keeping whichever of over 100 local disturbances lowered it, and r²SCAN+rVV10 relaxed it to zero stress. Plain r²SCAN then relaxed its atoms once more. Each site is a random O atom of a cell. The film only relaxes about the defect, and isn't melted or annealed with it, so an impurity that was there during growth may be bonded otherwise. Our plane-wave PAW DFT code relaxed each charge at fixed volume and spin, first in r²SCAN (500 eV) from distorted starts and from the neighbouring charges' structures, and then in HSE06 (450 eV) from the best of those, at Γ. Spin–orbit coupling and zero-point motion are left out. Charged cells have Kumagai and Oba's correction, and vertical levels that of Gake et al., both in our own code, with the film's dielectric constants from perturbation theory in r²SCAN, at Γ in one to three of its cells.", "known_error": "In our tests, mostly on vacancies, H and main-group guests in oxides and nitrides, a site's thermodynamic level in HSE06 moved by 0.05 eV in VASP at the same structures (root mean square), by 0.2 in a cell four times as large, and by 0.2 with 60% more starts, which moved a mean of six sites by 0.1. Most hardly moved, and a few by 1 eV or more. Those starts moved HSE06's vertical levels by 0.4 eV, and formation energies in both HSE06 and r²SCAN by 0.2, apart from two sites in Si₃N₄. Where we compared them, HSE06's gaps of such cells lay from about 1.5 eV under measured ones (SiO₂ and AlN) to about 1 over (Nb₂O₅), so whether a level near an edge is in a real film's gap isn't settled.", "check_against_measurements": "In HSE06, eleven vertical levels in amorphous oxides were 0.9 eV from measured absorption, photoemission and detrapping energies (root mean square), which misses our bar of 0.6, though an absorption also has the attraction that these leave out. The error in a change was 1.2 eV, against 2.1 for predicting none. HSE06's thermodynamic levels in two silicate glasses failed against redox potentials in melts: under 80% of pairs were in order, and changes were worse than predicting none. A melt compensates each charge and these cells don't, and the errors follow the defect's charge, by about 1 eV for each unit.", "definitions": "A level is the Fermi level at which two relaxed charges are equal in energy, whatever barrier lies between them. A vertical level keeps the atoms of its first charge, and has no attraction between electron and hole. Each method's edges are its own highest filled and lowest empty levels of the same cell with nothing added. They can be tail states, and they and the film's own traps can lie on the miscoordinated atoms that a fast quench leaves. U is the level at which a charge gains an electron less that at which it loses one. It is given only at sites where every carrier is on or beside the defect, so its mean needn't be the difference of the mean levels. A carrier counts as spread if under about half of it lies in a sphere of 15 atoms' volume. So small a cell can't hold a shallow, hydrogen-like state. A state with no unpaired electron is spin-restricted. Each method has its own state of each charge, which is the lowest that it found, except that one with a spread carrier has to be 0.7 eV lower to count, and one with a carrier trapped elsewhere 0.5 eV. Charges that weren't tried can be lower, as the film itself can trap further carriers. A bond is any contact within 0.45 Å of the covalent radii's sum that no third atom bridges at over 80°. Formation energies have the Fermi level at the method's own valence edge, and exchange atoms with F₂ molecules and O₂ molecules. They leave out what the glass itself gained, where undoing the defect shows a gain. An atom's spin or share is that in its Voronoi cell.", "charges_tried": ["+1", "0", "−1"], "site": "2 of 6", "place_angstrom": [9.12, 1.11, 5.41], "bonds_of_the_O_that_was_there_in_r2scan": "Ta at 2.00, Ta at 2.00, Ta at 2.15 Å", "the_host_cells_atoms_by_number_of_bonds_in_r2scan": {"O": {"2": 39, "3": 36}, "Ta": {"5": 3, "6": 19, "7": 7, "8": 1}}, "structure_before_relaxing_made_from_the_r2scan_host": {"lattice_angstrom": [[10.972, 0.326, 0.178], [0.326, 10.692, 0.306], [0.178, 0.302, 11.403]], "positions_angstrom": {"O1": [6.64, 9.66, 9.04], "O2": [6.94, 6.23, 7.43], "O3": [2.41, 11.3, 6.2], "O4": [-0.69, 6.85, 5.86], "O5": [0.71, 10.57, 8.87], "O6": [4.7, 2.61, 10.35], "O7": [5.0, 7.22, 8.99], "O8": [5.05, 10.96, 4.93], "O9": [4.13, 5.21, 5.41], "O10": [1.78, 2.2, 9.85], "O11": [7.24, 2.14, 0.61], "O12": [6.12, 8.64, 3.87], "O13": [2.3, 6.56, 7.61], "O14": [3.1, 6.68, 10.69], "O15": [1.21, -0.17, 0.06], "O16": [9.2, 5.9, 4.28], "O17": [11.85, 8.94, 10.78], "O18": [10.72, 2.73, 11.84], "O19": [6.11, 3.66, 3.48], "O20": [3.36, 7.73, 4.37], "O21": [10.75, 1.38, 3.61], "O22": [0.74, 7.41, 3.54], "O23": [1.09, 4.45, 0.43], "O24": [10.9, 8.22, 8.24], "O25": [6.83, 5.93, 4.72], "O26": [7.34, 10.65, 6.46], "O27": [9.76, 2.86, 9.66], "O28": [2.49, 4.42, 9.53], "O29": [5.36, 8.13, 11.57], "O30": [5.08, 6.54, 2.51], "O31": [4.83, 9.87, 7.11], "O32": [9.37, 0.71, 1.64], "O33": [8.5, 4.32, 6.14], "O34": [7.92, 8.31, 6.05], "O35": [9.06, 9.84, 4.25], "O36": [0.17, 4.16, 8.31], "O37": [1.68, 2.04, 1.8], "O38": [10.62, 2.53, 6.91], "O39": [9.73, 5.13, 11.0], "O40": [7.64, 4.14, 8.94], "O41": [5.32, 7.67, 6.09], "O42": [-1.21, 10.54, 10.7], "O43": [2.3, 7.06, 1.43], "O44": [9.37, 5.84, 7.84], "O45": [1.03, 5.11, 5.94], "O46": [9.27, 8.24, 10.52], "O47": [0.05, 4.51, 2.79], "O48": [8.17, 2.11, 7.61], "O49": [3.13, 0.96, 8.37], "O50": [4.05, 9.06, 2.14], "O51": [7.53, 6.54, 10.31], "O52": [1.52, 9.93, 2.88], "O53": [2.13, 5.14, 3.78], "O54": [3.35, 3.11, 3.4], "O55": [2.87, 3.1, 7.06], "O56": [10.34, 6.9, 1.13], "O57": [4.72, 1.64, 1.7], "O58": [1.23, 2.74, 4.7], "O59": [5.44, 5.37, 10.97], "O60": [3.26, 9.29, 9.56], "O61": [6.61, 10.23, 1.36], "O62": [3.38, 4.55, 1.39], "O63": [5.05, 10.72, 10.9], "O64": [4.38, 2.5, 5.35], "O65": [4.72, 4.62, 8.47], "O66": [7.19, 1.25, 9.94], "O67": [7.52, 7.62, 1.45], "O68": [7.94, 5.13, 1.75], "O69": [11.21, 10.17, 6.13], "O70": [0.66, 6.06, 9.71], "O71": [6.82, 1.14, 3.43], "O72": [8.72, 3.01, 3.49], "O73": [9.09, 10.19, 8.16], "O74": [5.35, 1.66, 7.69], "Ta75": [2.46, 8.34, 2.86], "Ta76": [4.45, 6.31, 12.17], "Ta77": [7.82, 4.61, 3.48], "Ta78": [5.12, 9.08, 9.89], "Ta79": [0.24, 5.82, 4.24], "Ta80": [0.33, 6.09, 7.58], "Ta81": [2.77, 3.79, 5.21], "Ta82": [5.98, 8.61, 1.94], "Ta83": [0.95, 6.64, -0.04], "Ta84": [8.39, 6.34, 6.15], "Ta85": [1.78, 3.88, 2.24], "Ta86": [0.42, 0.71, 1.55], "Ta87": [5.6, 1.16, 0.05], "Ta88": [11.29, 4.23, 10.46], "Ta89": [8.83, 1.56, -0.27], "Ta90": [9.37, 9.85, 6.15], "Ta91": [8.78, 6.74, 11.74], "Ta92": [8.68, 1.03, 3.46], "Ta93": [0.26, 1.14, 5.36], "Ta94": [10.26, 9.46, 9.58], "Ta95": [5.11, 2.06, 3.51], "Ta96": [3.45, 2.87, 8.94], "Ta97": [7.32, 11.47, 8.37], "Ta98": [3.45, 6.04, 8.92], "Ta99": [6.5, 5.53, 9.11], "Ta100": [6.09, 9.38, 5.7], "Ta101": [3.84, 0.93, 6.44], "Ta102": [4.97, 6.63, 4.59], "Ta103": [2.15, 10.82, 9.91], "Ta104": [9.28, 3.69, 7.79], "F105": [9.12, 1.11, 5.41]}}, "gap_in_hse06_ev": 4.84, "gap_in_r2scan_ev": 3.73, "levels": [{"charges": "+1/0", "above_valence_edge_in_hse06_ev": 4.39, "below_conduction_edge_in_hse06_ev": 0.46, "above_valence_edge_in_r2scan_ev": 3.55, "notes_on_hse06": ["Here a carrier lies mainly on the film's atoms beyond the defect's first neighbours at charge 0, in a trap that the film has anyway or that the defect made."]}, {"charges": "0/−1", "above_valence_edge_in_hse06_ev": 4.51, "below_conduction_edge_in_hse06_ev": 0.33, "above_valence_edge_in_r2scan_ev": 3.8, "notes_on_hse06": ["Here a carrier lies mainly on the film's atoms beyond the defect's first neighbours at charge 0 and −1, in a trap that the film has anyway or that the defect made."]}], "states_in_hse06": [{"charge": "+1", "unpaired_electrons": 0, "lowest_of_the_charges_tried_at_fermi_levels": "below 4.39 eV", "formation_energy_in_hse06_ev": -4.02, "formation_energy_in_r2scan_ev": -3.28, "correction_included_in_hse06_ev": 0.04, "bonds_of_the_added_F": "Ta at 1.99, Ta at 2.20 Å", "unpaired_electrons_tried_in_either_method": [0], "starts": {"HSE06": 1, "r²SCAN": 6}, "largest_force_ev_per_angstrom": 0.034, "relaxed_positions_of_atoms_that_moved_over_0.15_angstrom": {"O3": [2.48, 11.43, 6.12], "O4": [-0.76, 7.06, 5.81], "O24": [10.8, 8.3, 8.13], "O35": [9.24, 9.94, 4.64], "O45": [0.89, 5.2, 5.99], "O69": [11.2, 10.38, 6.25], "Ta90": [9.72, 9.3, 6.42], "Ta93": [0.36, 1.28, 5.37], "F105": [9.14, 1.52, 5.38]}}, {"charge": "0", "unpaired_electrons": 1, "carriers": "some trapped elsewhere in the film", "lowest_of_the_charges_tried_at_fermi_levels": "above 4.39 eV and below 4.51 eV", "formation_energy_in_hse06_ev": 0.37, "formation_energy_in_r2scan_ev": 0.28, "bonds_of_the_added_F": "Ta at 1.99, Ta at 2.21 Å", "atoms_with_most_spin": [{"atom": "Ta84", "spin": 0.4, "from_the_added_atom_angstrom": 5.0, "bonds": "O at 1.94, O at 2.03, O at 2.03, O at 2.10, O at 2.10, O at 2.13, O at 2.19 Å"}, {"atom": "Ta90", "spin": 0.2, "from_the_added_atom_angstrom": 3.1, "bonds": "O at 1.89, O at 1.99, O at 2.00, O at 2.01, O at 2.09, O at 2.23 Å"}], "unpaired_electrons_tried_in_either_method": [1], "starts": {"HSE06": 3, "r²SCAN": 8}, "largest_force_ev_per_angstrom": 0.034, "relaxed_positions_of_atoms_that_moved_over_0.15_angstrom": {"O3": [2.48, 11.42, 6.13], "O4": [-0.69, 7.04, 5.75], "O24": [10.78, 8.27, 8.12], "O26": [7.2, 10.76, 6.5], "O35": [9.25, 9.95, 4.62], "O69": [11.18, 10.4, 6.26], "Ta90": [9.7, 9.23, 6.43], "F105": [9.12, 1.54, 5.37]}}, {"charge": "−1", "unpaired_electrons": 2, "carriers": "some trapped elsewhere in the film", "lowest_of_the_charges_tried_at_fermi_levels": "above 4.51 eV", "formation_energy_in_hse06_ev": 4.88, "formation_energy_in_r2scan_ev": 4.07, "correction_included_in_hse06_ev": 0.1, "bonds_of_the_added_F": "Ta at 1.99, Ta at 2.21 Å", "atoms_with_most_spin": [{"atom": "Ta98", "spin": 0.62, "from_the_added_atom_angstrom": 8.0, "bonds": "O at 1.84, O at 1.96, O at 2.03, O at 2.03, O at 2.04 Å"}, {"atom": "Ta84", "spin": 0.38, "from_the_added_atom_angstrom": 5.0, "bonds": "O at 1.94, O at 2.01, O at 2.02, O at 2.10, O at 2.10, O at 2.13, O at 2.21 Å"}, {"atom": "Ta90", "spin": 0.21, "from_the_added_atom_angstrom": 3.1, "bonds": "O at 1.89, O at 2.00, O at 2.00, O at 2.02, O at 2.09, O at 2.20 Å"}], "other_minima": [{"uncorrected_energy_over_this_in_hse06_ev": 0.06, "unpaired_electrons": 0}], "unpaired_electrons_tried_in_either_method": [0, 2], "starts": {"HSE06": 2, "r²SCAN": 13}, "largest_force_ev_per_angstrom": 0.027, "relaxed_positions_of_atoms_that_moved_over_0.15_angstrom": {"O4": [-0.69, 7.05, 5.75], "O24": [10.73, 8.27, 8.12], "O26": [7.21, 10.74, 6.5], "O35": [9.25, 9.94, 4.62], "O69": [11.16, 10.39, 6.26], "Ta90": [9.68, 9.23, 6.44], "F105": [9.11, 1.53, 5.37]}}]}